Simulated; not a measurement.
{"formula": "Sr2NiP2", "space_group": "C2/m", "property": "electric field gradients and quadrupole couplings", "method": {"name": "r²SCAN", "program": "our DFT code", "known_error": "In our tests on 74 crystals, 83 quadrupole couplings of various elements lay typically 10% from the measured ones, and within 25% four times in five, though small ones can be far off."}, "notes": ["The gradients are for atoms at rest. Vzz is the tensor's principal value of largest size. A coupling is the size of eQVzz/h, for the isotope's tabulated quadrupole moment Q (Stone, IAEA, INDC(NDS)-0833, 2021). A site's number counts its element's sites in the structure's order.", "The gradient at Ni is less sure than the known error says. In our repeats of gradients over 0.3 × 10²¹ V/m² that passed our other checks, our DFT code's and VASP's sizes differed by over a quarter at 17 of 48 sites of Ni and 12 of 44 of Ir, against 4% of all others."], "values": {"sites": {"Sr1": {"Vzz_1e21_V_per_m2": -5.25, "asymmetry": 0.09, "isotope": "87Sr", "quadrupole_coupling_size_MHz": 38.7, "highest_NQR_line_MHz": 6.45}, "Sr2": {"Vzz_1e21_V_per_m2": -4.4, "asymmetry": 0.5, "isotope": "87Sr", "quadrupole_coupling_size_MHz": 32.4, "highest_NQR_line_MHz": 5.3}, "Ni": {"Vzz_1e21_V_per_m2": -3.98, "asymmetry": 0.08, "Vzz_axis": "towards a neighbouring P", "isotope": "61Ni", "quadrupole_coupling_size_MHz": 15.6, "highest_NQR_line_MHz": 7.79}, "P1": {"Vzz_1e21_V_per_m2": 7.17, "asymmetry": 0.0}, "P2": {"Vzz_1e21_V_per_m2": 2.65, "asymmetry": 0.68}}}, "structure": {"cell": {"a": 11.196, "b": 3.943, "c": 10.629, "beta": 107.84}, "sites": [["Sr", "4i", 0.0887, 0, 0.4019], ["Sr", "4i", 0.3027, 0, 0.8627], ["Ni", "4i", 0.43, 0, 0.1757], ["P", "4i", 0.0374, 0, 0.9089], ["P", "4i", 0.3516, 0, 0.345]], "relaxed_in": "r²SCAN", "starting_structure": "a calculated one from the Alexandria database"}, "ground_state": {"method": "r²SCAN", "program": "our DFT code", "energy_above_hull_meV_per_atom": 68, "magnetic_order": "none"}, "notes_on_the_results": {"notes": ["By Löwdin's projections, Ni's d orbitals hold 8.90 electrons, and dxy + dx²−y² − (dxz + dyz)/2 − dz² is +0.09, with z along the axis of Vzz. These counts move charge from anions to cations, so they compare only between sites with like neighbours, and to about 0.03 electron. A positive imbalance makes Vzz more positive, but uneven p orbitals, which aren't counted, often outweigh it.", "At Sr1, Sr2, P1 and P2, a coarser mesh of k-points may change the gradient by up to a quarter, or by 0.04 × 10²¹ V/m² where it is small."]}, "run_times": {"this_property": ["Our DFT code, r²SCAN single point with electric field gradients, 2 runs (10 atoms): 16 s (864 k-points) and 47 s (1,920 k-points) on 16 vCPUs (AMD EPYC).", "Our DFT code, r²SCAN single point (10 atoms, 432 k-points): 12 s on 16 vCPUs (AMD EPYC).", "Together these used 20 vCPU-minutes."]}}